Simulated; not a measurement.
{"material": "amorphous In₅₇Hf₂₅Zn₁₈ oxide", "nominal_atomic_percent": {"Hf": 9.86, "In": 22.49, "O": 60.55, "Zn": 7.1}, "how_its_cells_were_made": "The learned potential PET-MAD-S 1.6 cooled 6 melts of about 98 atoms (starting temperature 4000 to 4400 K) at 87 to 97 K/ps, with its pressure corrected to DFT's, to 45% of their starting temperature, and then to 300 K in a few ps. VASP, in r²SCAN+rVV10 without spin, then relaxed each glass's atoms and volume at 0 K. Springs kept the hot anions from pairing. So fast a quench leaves more disorder than a real glass has, and the composition may really crystallise or unmix.", "cell": "Number 6 of 6. One cell's values scatter about the glass's.", "atoms_in_the_cell": {"Hf": 9, "In": 22, "O": 58, "Zn": 7}, "structure": {"method": "A learned potential's quench, last relaxed in r²SCAN+rVV10 by our DFT code.", "cubic_cell_side_angstrom": 10.784, "positions_angstrom": {"Hf": [[0.02, 6.56, 2.64], [1.95, 6.72, 5.07], [8.51, 8.1, 8.31], [10.69, 3.11, 1.65], [6.86, 10.68, 10.48], [1.63, 8.82, 8.39], [5.79, 10.11, 2.67], [4.97, 9.95, 7.98], [2.7, 6.47, 0.71]], "In": [[10.61, 10.04, 5.77], [10.67, 0.71, 9.84], [7.77, 0.99, 7.57], [3.17, 4.34, 6.79], [5.25, 1.31, 5.12], [6.74, 4.75, 6.52], [4.98, 7.01, 8.65], [0.5, 10.68, 2.47], [10.62, 2.67, 7.27], [2.46, 1.25, 7.81], [5.41, 4.73, 0.64], [8.94, 1.56, 4.09], [0.22, 5.57, 9.46], [8.56, 8.74, 2.84], [4.61, 4.18, 3.79], [8.32, 3.44, 9.61], [3.62, 9.66, 0.27], [5.02, 7.16, 3.44], [7.91, 4.81, 3.47], [3.01, 9.65, 5.21], [9.93, 5.84, 6.41], [3.46, 1.81, 1.55]], "O": [[2.34, 0.05, 1.44], [7.01, 3.1, 7.95], [10.75, 4.66, 2.89], [5.35, 3.28, 5.59], [1.67, 2.6, 6.25], [3.6, 2.31, 3.58], [0.22, 1.94, 3.37], [6.39, 8.37, 7.66], [4.95, 5.39, 7.42], [1.42, 10.69, 4.45], [9.8, 4.29, 0.11], [6.43, 10.74, 6.36], [7.12, 4.99, 10.33], [6.75, 8.63, 3.94], [6.2, 3.84, 2.38], [10.25, 1.13, 1.02], [9.49, 10.31, 3.9], [8.08, 6.38, 7.32], [9.31, 1.79, 8.72], [10.48, 8.69, 2.06], [8.59, 6.55, 2.38], [6.18, 5.7, 4.41], [9.39, 1.32, 6.1], [4.42, 3.01, 0.01], [6.84, 1.05, 3.54], [5.86, 0.8, 8.83], [8.59, 4.4, 5.4], [9.92, 4.45, 8.07], [0.52, 6.53, 0.62], [5.13, 0.43, 1.08], [1.1, 2.27, 9.09], [2.48, 8.06, 10.35], [3.61, 2.96, 8.24], [7.39, 1.83, 0.02], [3.73, 7.74, 4.93], [1.96, 6.91, 2.9], [5.42, 9.26, 9.92], [2.21, 5.25, 9.92], [8.74, 7.54, 10.24], [3.13, 10.48, 9.09], [8.69, 3.02, 2.62], [1.37, 5.61, 6.71], [8.18, 10.08, 9.07], [3.07, 5.04, 4.84], [0.81, 10.61, 7.58], [0.48, 9.6, 9.94], [4.64, 8.58, 1.96], [10.64, 6.87, 4.68], [4.13, 5.61, 2.15], [8.98, 9.0, 6.53], [4.46, 10.52, 4.03], [10.7, 7.44, 8.35], [1.46, 8.5, 6.21], [3.84, 0.28, 6.55], [7.47, 9.83, 1.43], [4.55, 6.39, 10.53], [1.82, 3.08, 1.11], [3.6, 8.34, 7.8]], "Zn": [[7.06, 2.18, 1.85], [2.54, 3.36, 10.0], [1.83, 1.99, 4.42], [5.35, 2.68, 8.99], [8.45, 5.96, 0.48], [7.14, 8.96, 5.81], [10.4, 8.29, 0.13]]}}, "density": {"method": "The volume that VASP's r²SCAN+rVV10 gave after the learned potential's quench.", "known_error": "It was 4% from the measured density (root mean square) in 45 oxide glasses and dense films.", "g_per_cm3": 7.31}, "thermal_conductivity": {"method": "Calculated by the harmonic theory of Allen and Feldman, in r²SCAN+rVV10 without spin, by our plane-wave PAW DFT code. That relaxed the cell's atoms again at its volume, to 0.003 eV/Å, and found its force constants by perturbation theory, at 500 eV and Γ. They were interpolated to 4×4×4 wavevectors, with the long-ranged forces of the Born charges. A mode's diffusivity sums its couplings to the others by the heat flux, and we gave that sum's delta function a Gaussian's standard deviation of 1 meV, which is four spacings of the lower half of the modes. The modes have Bose–Einstein statistics, and the structure is frozen at every temperature. Anharmonicity, the long free paths of sound waves, any electrons' heat and a film's interfaces are left out.", "known_error": "It usually reads low, and it failed its check on films. For about 55 bulk oxide glasses at room temperature, it gave a median 0.8 of the measured value, and 0.65 to 1.1 for eight in ten. About a quarter of those were measured as diffusivities, which we multiplied by our own heat capacities. For 19 oxide and nitride films the median was 0.8 too, but that range was 0.5 to 1.6, and it predicted the changes between one laboratory's films no better than assuming none. In–Zn and In–Ga–Zn oxides read 0.45 to 0.75, and no oxide of Hf or Zr could be checked. Other temperatures are nearly unchecked, and the cold values can be much lower still, as Si₃N₄'s was at 100 K.", "cautions": ["Some of these results are doubtful; see the notes after them."], "at_300_k_w_per_m_k": 0.781, "along_x_y_and_z_at_300_k_w_per_m_k": [0.778, 0.771, 0.795], "by_temperature_w_per_m_k": {"100 K": 0.431, "150 K": 0.57, "200 K": 0.667, "250 K": 0.735, "300 K": 0.781, "400 K": 0.837, "500 K": 0.867, "600 K": 0.885}, "notes_on_the_results": {"cautions": ["In this cell, the Bragg reflections are near or over our limit for a glass, so there may be some crystalline order."]}}, "dielectric_response": {"method": "Perturbation theory in r²SCAN+rVV10 by our DFT code, on a shifted 2×2×2 mesh, with the ions' part from the harmonic modes at Γ. One soft mode can dominate that part in a cell.", "known_error": "These weren't themselves checked against measurements. In 356 oxide cells both constants were a median 2% above those of a method in VASP, whose static constant erred by about 25% against measured oxides. That one was 1.6 to 1.8 times too high for five of nine films with much La or Zr, and only 0.4 to 0.6 of the four highest measured constants, those of Nb₂O₅, SrTa₂O₆, LaLuO₃ and a bismuth borate.", "electronic_dielectric_constant": 4.32, "static_dielectric_constant": 17.4, "mean_born_charges_e": {"Hf": 4.87, "In": 3.28, "O": -2.26, "Zn": 2.14}}, "run_times": ["r²SCAN+rVV10 relaxation, perturbation theory with a field and Allen–Feldman sums in our DFT code (96 atoms): 602 s on 16 vCPUs (AMD EPYC)."]}